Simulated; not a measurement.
{"formula": "Ca(SCN)2·2H2O", "space_group": "Pnma", "property": "band gap", "method": {"name": "HSE06, without phonons or spin–orbit coupling, but for the values that name the coupling", "program": "dft"}, "structure": {"cell": {"a": 12.594, "b": 7.725, "c": 7.245}, "sites": [["Ca", "4c", 0.0456, 0.25, 0.0387], ["C", "4c", 0.1135, 0.25, 0.5727], ["C", "4c", 0.3679, 0.25, 0.0826], ["O", "8d", 0.103, 0.5523, 0.0662], ["N", "4c", 0.0644, 0.25, 0.7101], ["N", "4c", 0.4268, 0.25, 0.2074], ["H", "8d", 0.124, 0.5836, 0.1921], ["H", "8d", 0.1664, 0.5793, -0.0069], ["S", "4c", 0.1872, 0.25, 0.3868], ["S", "4c", 0.2823, 0.25, 0.9128]], "relaxed_in": "r²SCAN+rVV10", "starting_structure": "a measured one from the Crystallography Open Database"}, "values": {"band_gap_eV": 5.2, "gap_type": "direct", "valence_top_at": "Γ", "conduction_bottom_at": "Γ", "least_direct_gap_eV": 5.2, "band_gap_with_spin_orbit_eV": 5.2}, "ground_state": {"method": "r²SCAN+rVV10", "program": "dft", "energy_above_hull_meV_per_atom": 145, "band_gap_eV": 4.32, "magnetic_order": "none"}, "notes_on_the_results": {"notes": ["Spin–orbit coupling doesn't change the gap in r²SCAN on this structure, and so is taken not to change HSE06's."], "on_the_method": {"known_error": "In our tests on crystals other than halides to which it gave 4 to 6 eV, HSE06 missed 14 measured band gaps by 0.4 eV on average, nearly always too narrow, and 28 edges of absorption by as much, either way."}}, "run_times": {"this_property": ["HSE06 single point with band energies (52 atoms, 8 k-points, bands at 4 k-points): 56 s on 16 vCPUs (AMD EPYC).", "r²SCAN single point (52 atoms, 18 k-points): 25 s on 4 vCPUs (AMD EPYC).", "r²SCAN single point (52 atoms, 75 k-points): 14 s on 16 vCPUs (AMD EPYC).", "r²SCAN single point with band energies, 2 runs (52 atoms, 18 k-points): 12 s (bands at 4 k-points) and 25 s (bands at 36 k-points) on 16 vCPUs (AMD EPYC).", "r²SCAN+SOC single point with band energies (52 atoms, 18 k-points, with a search for the band edges over many further k-points): 38 s on 16 vCPUs (AMD EPYC).", "Together these used 40 vCPU-minutes.", "Of these, the runs added for a study of the band edges with spin–orbit coupling (methods run: r²SCAN, r²SCAN+SOC) used 25 vCPU-minutes.", "A calculation may also rest on runs that weren't added for it."]}}